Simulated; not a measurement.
{"formula": "Ti6Co5Pd", "space_group": "Immm", "property": "orbital make-up of the electronic states", "method": {"name": "r²SCAN, with Löwdin's projections of the states", "program": "our DFT code", "known_error": "In our tests on 61 crystals, our DFT code and VASP agreed within 0.05 eV on a centre and 1 point on a share nine times in ten, but another choice of orbitals often changes a share by 10 to 60% of itself, and typically moves a centre by 0.1 eV, or by 0.3 for an early metal's d and 0.7 for a metal's p."}, "notes": ["Our DFT code projects the states on free atoms' orbitals, made orthogonal by Löwdin's method, and our own script averages over energy, so counts and shares are approximate.", "A shell's centre is the mean energy of the middle 80% of its filled states, over all its element's atoms, and its marks are the means around their 10% and 90% points. Its count includes its share of the bonds, so a formally empty shell has one too.", "Energies are from the Fermi level, and states are counted down to −12 eV, or −17 for Ti 3d. A shell may have gaps between its marks, so its centre is a mean and needn't be a level. Weight in a distant band can pull a mark far out, and the centre too.", "Densities of states are of both spins, and are converged to about 5%, except beside narrow peaks and in dips. Those at the Fermi level are averaged over about 0.1 eV, so beside a steep edge they take in its tail.", "The rest of the states lies in shells that aren't named, such as most elements' outer s, or in no orbital, as between the atoms. Most metals' empty p shells aren't projected on, so their neighbours' counts and shares take in part of that weight.", "The remaining notes are on the crystal's structure and ground state.", "r²SCAN puts the magnetic metals Cr, Fe and Co too low in energy beside many of their compounds, so one that has been made can seem unstable, most of all where that element is among its competing phases.", "r²SCAN can give a metal moments that are too large, or that the real one lacks, and can choose the wrong order."], "structure": {"cell": {"a": 4.272, "b": 6.058, "c": 12.796}, "sites": [["Ti", "4g", 0, 0.2379, 0], ["Ti", "8l", 0, 0.2557, 0.329], ["Co", "2b", 0, 0.5, 0.5], ["Co", "4i", 0, 0, 0.1661], ["Co", "4j", 0.5, 0, 0.3351], ["Pd", "2c", 0.5, 0.5, 0]], "relaxed_in": "r²SCAN", "starting_structure": "a calculated one from the Alexandria database"}, "values": {"filled_shells": {"Ti 3d": {"electrons_per_atom": 2.9, "centre_eV": -2.29, "lower_mark_eV": -4.5, "upper_mark_eV": -0.4}, "Co 3d": {"electrons_per_atom": 7.8, "centre_eV": -2.71, "lower_mark_eV": -4.1, "upper_mark_eV": -1.5}, "Pd 4d": {"electrons_per_atom": 9.1, "centre_eV": -4.55, "lower_mark_eV": -5.2, "upper_mark_eV": -2.8}}, "states_at_the_fermi_level_per_eV_per_atom": 0.79, "mean_states_per_eV_per_atom_in_ranges_from_the_fermi_level": {"−1.5 to 0 eV": 0.62, "−0.3 to 0 eV": 0.66, "0 to 0.3 eV": 0.94, "0 to 1.5 eV": 1.44}, "shares_at_the_fermi_level_percent": {"Ti 3d": 69, "Co 3d": 13, "Pd 4d": 4, "the rest": 13}, "states_at_the_fermi_level_per_eV_per_atom_of_its_element": {"Ti 3d": 1.09, "Co 3d": 0.25, "Pd 4d": 0.41}}, "ground_state": {"method": "r²SCAN", "program": "our DFT code", "energy_above_hull_meV_per_atom": 37, "magnetic_order": "ferromagnetic"}, "notes_on_the_results": {"notes": ["Within 1.5 eV of the Fermi level the density of states, per eV and atom and averaged over about 0.1 eV, is highest (2.55) at +1.20 eV. Within 1.5 eV of the Fermi level it is lowest (0.42) at −0.55 eV."]}, "run_times": {"this_property": ["Our DFT code, r²SCAN single point with density of states (12 atoms, 9×9×9 k-mesh, 16×16×16 k-mesh for the density of states, spin-polarised): 2.1 min on 16 vCPUs (AMD EPYC)."]}}